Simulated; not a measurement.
{"formula": "LaRh12B6", "space_group": "R-3m", "property": "relaxed structure and formation energy", "method": {"name": "r²SCAN", "program": "dft", "known_error": "On alloys and other crystals with few anions or none in our tests, it missed measured formation enthalpies by 0.05 eV per atom and volumes by 1.5% on average. Its competing phases and elements may have used any of our builds. Put on one zero, their energies agreed within 0.13 meV per atom in nine of ten, but about one magnetic run in fifty ended in another state."}, "notes": ["A learned potential took the relaxation's first steps, and DFT finished it. No distortion of lower symmetry was looked for, except any that an order of spins or orbitals brings, so the crystal may be unstable against one.", "The hull is built from a list of measured and predicted phases of these elements, in the same method. Most of those were relaxed by a learned potential and then loosely by DFT, which in a few left the potential's cell as it was.", "In our tests the cohesive energies of 22 transition metals missed by 0.4 eV per atom on average, and a compound carries its elements' errors in proportion.", "The states at the Fermi level are averaged over about 0.1 eV.", "A label such as Rh1 counts that element's sites, in the structure's order.", "The formation energy is relative to double hcp La, fcc Rh and α-rhombohedral B.", "Our list of phases has no other structure of this formula, so none was compared."], "values": {"formation_energy_eV_per_atom": -0.448, "energy_above_hull_meV_per_atom": 19, "cohesive_energy_eV_per_atom": 6.05, "band_gap_eV": 0.0, "states_at_fermi_level_per_eV_per_atom": 0.74, "unenhanced_sommerfeld_coefficient_mJ_per_K2_per_mol_of_atoms": 1.74, "density_g_per_cm3": 9.96, "volume_Å3_per_atom": 12.62, "magnetic_order": "none", "dimensions_of_bonding": 3, "is_polar": false, "nearest_neighbours_Å": {"Rh–B": 2.2, "La–Rh": 3.3}, "neighbours": {"La": "18 Rh (6 at 3.30 and 12 at 3.51 Å) and 6 B at 3.35 Å [6 more B at 3.94 Å]", "Rh1": "4 B (2 at 2.20 and 2 at 2.22 Å), 7 Rh (2 at 2.67 and 5 at 2.73 Å) and 2 La at 3.51 Å", "Rh2": "3 B (2 at 2.23 and 1 at 2.31 Å), 9 Rh at 2.67 to 2.81 Å and 1 La at 3.30 Å [1 more B at 3.12 Å]", "B": "7 Rh at 2.20 to 2.31 Å and 1 La at 3.35 Å [BRh₇La square antiprism]"}, "lowest_mixture_of_other_formulas": [{"formula": "Rh2B", "space_group": "P2_1/m", "share_of_atoms": 0.474, "formation_energy_eV_per_atom": -0.316, "structure_is_from": "our own calculations"}, {"formula": "La2Rh9B6", "space_group": "P6/mmm", "share_of_atoms": 0.447, "formation_energy_eV_per_atom": -0.709, "structure_is_from": "the Materials Project"}, {"formula": "Rh", "share_of_atoms": 0.079}], "energy_above_that_mixture_meV_per_atom": 19}, "structure": {"cell": {"a": 10.188, "c": 8.002}, "sites": [["La", "3a", 0, 0, 0], ["Rh", "18g", 0.3658, 0, 0.5], ["Rh", "18h", 0.0883, 0.9117, 0.3633], ["B", "18h", 0.1446, 0.8554, 0.6241]], "relaxed_in": "r²SCAN", "before_relaxation": {"source": "a calculated one from the Alexandria database", "space_group": "R-3m", "cell": {"a": 10.274, "c": 8.059}, "sites": [["La", "3a", 0, 0, 0], ["Rh", "18g", 0.3663, 0, 0.5], ["Rh", "18h", 0.0882, 0.9118, 0.3627], ["B", "18h", 0.1445, 0.8555, 0.6229]]}}, "notes_on_the_results": {"notes": ["The relaxed crystal is itself among the listed phases, one built by analogy with a form of LaCo₁₂B₆.", "No lower state came from starting with parallel or opposed spins."]}, "run_times": {"relaxation_and_ground_state": ["The learned potential PET-MAD, first guess at the structure, which DFT may not use (19 atoms): 15 s on 4 vCPUs (AMD EPYC).", "r²SCAN single point, 3 runs (19 atoms): from 14 s (175 k-points, light settings) to 25 s (54 k-points, spin-polarised) on 4 vCPUs (Intel Xeon), summing to 53 s.", "r²SCAN single point, 9 runs: from 11 s to 44 s (both of those: 19 atoms, 175 k-points, spin-polarised, light settings) on 16 vCPUs (Intel Xeon), summing to 3.6 min.", "r²SCAN relaxation (19 atoms, 176 k-points, 5 steps): 17 s on 16 vCPUs (Intel Xeon).", "r²SCAN single point with band energies (19 atoms, 6×6×6 k-mesh, bands at 116 k-points): 19 s on 16 vCPUs (Intel Xeon).", "Together these used 71 vCPU-minutes."]}}